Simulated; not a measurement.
{"formula": "Eu(SCN)2", "space_group": "C2/c", "property": "band gap and magnetic moments under pressure", "method": {"name": "r²SCAN, from cells of slightly less and more volume with the shape and atoms relaxed, at 0 K", "program": "dft", "known_error": "In our tests of r²SCAN on nine mostly stiff crystals without moments, the gap's dE/d ln V was on average 1.0 eV from the measured one and its dE/dP 7 meV per GPa, though a soft crystal's error per GPa can be many times that, and those tests say nothing of a magnet's slopes."}, "notes": ["The remaining notes are on the crystal's structure and ground state.", "r²SCAN can make the volume of a compound of divalent Eu 5% too small.", "r²SCAN puts europium's filled 4f states too high, so the real gap may be much wider than r²SCAN's.", "r²SCAN can choose the wrong magnetic order, or give one to a crystal that really has none."], "caution": "Some of these results are doubtful; see the notes after them.", "values": {"gap_slope_with_pressure_meV_per_GPa": null, "gap_slope_with_log_volume_eV": null, "least_direct_gap_slope_with_log_volume_eV": 1.77, "log_moment_slope_with_log_volume": -0.01, "hydrostatic_bulk_modulus_GPa": 27.0}, "structure": {"cell": {"a": 9.819, "b": 6.549, "c": 8.029, "beta": 90.67}, "sites": [["Eu", "4e", 0, 0.0933, 0.25], ["C", "8f", 0.1178, 0.361, 0.8963], ["N", "8f", 0.0579, 0.2183, 0.9477], ["S", "8f", 0.2021, 0.4467, 0.3228]], "relaxed_in": "r²SCAN", "starting_structure": "a measured one from the Crystallography Open Database"}, "ground_state": {"method": "r²SCAN", "program": "dft", "energy_above_hull_meV_per_atom": 199, "band_gap_eV": 0.97, "magnetic_order": "ferromagnetic"}, "notes_on_the_results": {"notes": ["With 2% less and more volume (steps of 0.02 in ln V), and the shape and atoms relaxed, in the same magnetic order, the pressure changes by +0.57 and −0.51 GPa, which is a bulk modulus of 27.0 GPa. Each 1% of volume changes a by 0.44%, b by 0.20% and c by 0.35%, and the angles too.", "The r²SCAN gap changes by −32 meV when squeezed and by +22 meV when stretched. Those make no single slope, as the bottom of the conduction bands moves to another k-point when squeezed. The squeezed side alone gives a dE/d ln V of 1.58 eV and the stretched side 1.10, and neither counts as a result.", "The least direct gap changes by −34 meV when squeezed and by +36 meV when stretched, so its dE/d ln V is 1.77 eV and its dE/dP is −65.3 meV per GPa.", "The integral of the spin density's size, which is 1.02 μB per atom, changes by +0.01% when squeezed and by −0.01% when stretched, so d ln m/d ln V is −0.01. The net moment doesn't change."]}, "run_times": {"this_property": ["r²SCAN relaxation in a fixed cell, 9 runs (14 atoms, 144 k-points, spin-polarised): from 19 s (2 steps) to 35 s (5 steps) on 16 vCPUs (AMD EPYC), summing to 4.0 min.", "r²SCAN single point with band energies, 3 runs (14 atoms, 144 k-points, spin-polarised): from 18 s (bands at 60 k-points) to 22 s (bands at 61 k-points) on 16 vCPUs (AMD EPYC), summing to 60 s.", "Together these used 80 vCPU-minutes."]}}